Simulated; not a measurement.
{"formula": "Zn3Al12Ge", "space_group": "P4/mmm", "property": "orbital make-up of the electronic states", "method": {"name": "r²SCAN, with Löwdin's projections of the states", "program": "our DFT code", "known_error": "In our tests on 61 crystals, our DFT code and VASP agreed within 0.05 eV on a centre and 1 point on a share nine times in ten, but another choice of orbitals often changes a share by 10 to 60% of itself, and typically moves a centre by 0.1 eV, or by 0.3 for an early metal's d and 0.7 for a metal's p."}, "notes": ["Our DFT code projects the states on free atoms' orbitals, made orthogonal by Löwdin's method, and our own script averages over energy, so counts and shares are approximate.", "A shell's centre is the mean energy of the middle 80% of its filled states, over all its element's atoms, and its marks are the means around their 10% and 90% points. Its count includes its share of the bonds, so a formally empty shell has one too.", "In our tests against measurement (in arXiv:1505.05245 and arXiv:2007.11150), r²SCAN put the d states of Zn and Cd 1.6 to 3.2 eV too high.", "Energies are from the Fermi level, and states are counted down to −17 eV. A shell may have gaps between its marks, so its centre is a mean and needn't be a level. Weight in a distant band can pull a mark far out, and the centre too.", "Densities of states are of both spins, and are converged to about 5%, except beside narrow peaks and in dips. Those at the Fermi level are averaged over about 0.1 eV, so beside a steep edge they take in its tail.", "The rest of the states lies in shells that aren't named, such as most elements' outer s, or in no orbital, as between the atoms. Most metals' empty p shells aren't projected on, so their neighbours' counts and shares take in part of that weight."], "values": {"filled_shells": {"Zn 3d": {"electrons_per_atom": 9.9, "centre_eV": -7.96, "lower_mark_eV": -8.2, "upper_mark_eV": -7.5}, "Al 3p": {"electrons_per_atom": 2.2, "centre_eV": -4.63, "lower_mark_eV": -9.3, "upper_mark_eV": -0.9}, "Ge 4s": {"electrons_per_atom": 1.5, "centre_eV": -7.74, "lower_mark_eV": -11.9, "upper_mark_eV": -1.5}, "Ge 4p": {"electrons_per_atom": 2.7, "centre_eV": -4.31, "lower_mark_eV": -8.4, "upper_mark_eV": -0.9}}, "states_at_the_fermi_level_per_eV_per_atom": 0.35, "mean_states_per_eV_per_atom_in_ranges_from_the_fermi_level": {"−1.5 to 0 eV": 0.33, "−0.3 to 0 eV": 0.36, "0 to 0.3 eV": 0.35, "0 to 1.5 eV": 0.37}, "shares_at_the_fermi_level_percent": {"Al 3p": 54, "Ge 4p": 5, "Ge 4s": 2, "Zn 3d": 1, "the rest": 38}, "states_at_the_fermi_level_per_eV_per_atom_of_its_element": {"Zn 3d": 0.019, "Al 3p": 0.25, "Ge 4s": 0.11, "Ge 4p": 0.27}}, "structure": {"cell": {"a": 3.996, "c": 15.868}, "sites": [["Zn", "1a", 0, 0, 0], ["Zn", "2g", 0, 0, 0.2494], ["Al", "1c", 0.5, 0.5, 0], ["Al", "1d", 0.5, 0.5, 0.5], ["Al", "2h", 0.5, 0.5, 0.2482], ["Al", "4i", 0, 0.5, 0.1241], ["Al", "4i", 0, 0.5, 0.3715], ["Ge", "1b", 0, 0, 0.5]], "relaxed_in": "r²SCAN", "starting_structure": "a calculated one from the Alexandria database"}, "ground_state": {"method": "r²SCAN", "program": "our DFT code", "energy_above_hull_meV_per_atom": 70, "magnetic_order": "none"}, "notes_on_the_results": {"notes": ["Within 1.5 eV of the Fermi level the density of states, per eV and atom and averaged over about 0.1 eV, is highest (0.40) at the upper end of that range. Within 1.5 eV of the Fermi level it is lowest (0.30) at −1.25 eV."]}, "run_times": {"this_property": ["Our DFT code, r²SCAN single point with density of states (16 atoms, 243 k-points, 1,445-point k-mesh for the density of states): 17 s on 16 vCPUs (AMD EPYC)."]}}